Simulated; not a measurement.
{"title": "On amorphous AlOF, AlCl(CH₃)₂ hands one CH₃ to one Al atom, and leaves with one of the surface's halogen atoms", "sort": "barrier of a ligand exchange", "process": "A model of a step in thermal atomic layer etching. Materials and reagents are varied systematically, so this pair needn't be a known or workable etch.", "equation": "F* + AlCl(CH₃)₂ → CH₃* + AlFCl(CH₃)", "notation": "A star marks what is bound to the surface. Each gas is the one written molecule, though some would condense or form dimers, as those of Al and Ga do strongly.", "surface": "amorphous AlOF. The reacting atom is one of the top Al atoms, chosen for its bonds to F. It starts with 4 F and 2 O as neighbours, of which 1 F is terminal. Only paths that hand the ligand to that atom were searched. A deeper search found a form 0.21 eV lower in r²SCAN+rVV10, from which no path was sought.", "series": [{"series": "On fluorides and fluorinated surfaces, AlCl(CH₃)₂ hands one CH₃ to a metal atom, and leaves with one of the surface's halogen atoms", "what_changes": "the surface", "here": "amorphous AlOF"}, {"series": "On amorphous AlOF, a reagent hands one CH₃ to one Al atom, and leaves with one of the surface's halogen atoms", "what_changes": "the reagent", "here": "AlCl(CH₃)₂"}], "method": {"slab": "The slab is the lowest of 16 melts that were quenched within about 25 ps by the learned potential PET-MAD with D3(BJ). Both its sides were relaxed in r²SCAN+rVV10 before its lowest atoms were held. For this record DFT relaxed all but the 50 held atoms of the slab's 108 (Al₃₆O₃₆F₃₆), in a periodic cell of 11.80 by 11.80 Å at 90° (1.39 nm²) that is 27.5 Å high.", "dft": "Plane-wave PAW DFT, with a cutoff of 570 eV (around which the plane waves fade out), the Γ point alone, Gaussian smearing of 0.02 eV and a dipole correction. Each gas is one molecule in a box, at the same cutoff. Structures were converged on r²SCAN+rVV10's own forces, to 0.03 eV/Å unless a doubt says otherwise, by our optimiser, in which a learned potential only chooses the next point. Each energy is then a single point with a search for lower electronic states, magnetic ones included. The values in HSE06-D3(BJ), rev-vdW-DF2, RPBE and ωB97M-V are such single points on r²SCAN+rVV10's structures, and not those methods' own minima or saddles. RPBE has no dispersion term, so can put a state that dispersion binds, as it does a large adsorbed molecule, far too high.", "search": "Paths were searched with the potential PET-MAD (PET-MAD-S 1.6, learned from r²SCAN without spin), with D3(BJ) added. From 30 choices of reacting atoms it relaxed 220 poses with the bonds half made, tried to climb from 38 of them to saddles, and drove the bonds from 20 other starts, and found 28 paths, repeats included. The choices were of these sorts: Al goes to a terminal F of the same Al atom; Al goes to a bridging F of the same Al atom; Al goes to a terminal F that isn't bonded to that Al atom; Al goes to a bridging F that isn't bonded to that Al atom. 7 of the lowest paths were then tried in DFT. The record gives one that runs downhill from the gas if there is one, and otherwise the lowest, preferring those without side reactions. Each saddle has a negative curvature in DFT, and was followed down on both sides. A lower path, or another reaction altogether, may exist. Any barrier between the gas and the path's start wasn't searched for in DFT. Where a path's products lie above its saddle, it was ranked mostly by their energy in the potential. The potential also searched for deeper bound states, from about 30 starts in which the ligand had already passed. DFT relaxed the adsorbed complex from a given start, which was adapted from a like gas's structure on this face. DFT relaxed the deeper bound state itself from a given start, which was adapted from a like gas's structure on this face.", "zero_point_terms": "They are harmonic, from the vibrations of 17 atoms at and around the reacting bonds, with all the others held.", "warnings": "The optimiser's points go through the program's interface for dynamics, which can warn of a trajectory's energy whenever the search jumps to an unrelated structure. A real change of electronic state at a given structure shows against its single point, and is then listed as a doubt."}, "known_errors": ["This sort missed our check against the temperatures at which chlorosilanes begin to exchange Cl for F on fluoride powders, which tests only an order. Over 14 cases, the path's highest point over the free reagent in r²SCAN+rVV10 put 16 of 22 like pairs (73%) in the measured order, where the mark was 75% and chance gives 50%. No other reagent or sort of surface was tested. Si(CH₃)₄, which doesn't react, lay above SiCl₄ on 5 of the 5 fluorides that have both values, where the mark was 5 of 6. No single step's measured barrier was found.", "A search with twice the effort and another seed led DFT to a highest saddle or a product over 0.1 eV lower in 8 of 28 repeated cases (by up to 1.19 eV), and to another sort of outcome in 3. On bare oxides alone, it found a lower one in 4 of 7. A finer k-mesh changed 14 cases' energies by 0.003 eV on average (0.4% of their mean size), and by at most 0.01.", "Molecules and crystals passed our check of the changes between like cases, against measured or tabulated enthalpies, which include the vibrations that these energies lack. r²SCAN+rVV10's mean errors, with their shares of the enthalpies' mean size, were 0.17 eV (5%) for 19 sublimations of halides, 0.10 eV (9%) for 13 gaseous dimers and adducts, 0.31 eV (33%) for 9 gas reactions that each exchange two to four F for Cl (half of it from InF₃ alone) and 0.33 eV (35%) for 4 reactions that form gaseous acetylacetonates. In the first two groups its values mostly lie above the enthalpies. On r²SCAN+rVV10's structures the four shares were 4, 8, 50 and 52% in HSE06-D3(BJ); 11, 10, 39 and 46% in rev-vdW-DF2; 43, 42, 41 and 53% in RPBE; 4, 5, 35 and 24% in ωB97M-V.", "Energies are electronic ones, extrapolated to no smearing, with no zero-point, thermal or entropy terms and no spin–orbit coupling. They hold for this slab and coverage, and the slab's size wasn't varied for this case."], "doubts": ["An amorphous surface has many unlike sites, and this is one site of one small model.", "Some of these results are doubtful; see the notes after them."], "reacting_bonds": {"site_and_mechanism": "Al goes to a terminal F of the same Al atom", "bonds_to_form": ["C111–Al1", "Al109–F51"], "bonds_to_break": ["Al109–C111"], "bonds_free_to_break_or_stay": ["F51–Al1"]}, "outcome": "Two saddles were found on the path. This path's largest rise is from the adsorbed complex to the products apart. Off this path, a larger rise is the leaving molecule's desorption (with any later settling of the surface), after the exchange, from the most strongly bound state that was found.", "values": [{"quantity": "barrier", "definition": "The energy of saddle 1 less that of the adsorbed complex. It's the path's largest rise from a minimum to a later saddle. The path itself starts 1.07 eV above the latter, and no barrier between those two was calculated.", "eV": {"r²SCAN+rVV10": 2.41, "HSE06-D3(BJ)": 2.43, "rev-vdW-DF2": 2.56, "RPBE": 3.27, "ωB97M-V": 2.4}, "agreement": "The slab's 4 methods with dispersion span 0.16 eV, or 7% of r²SCAN+rVV10's value.", "zero_point_term_to_add_eV": {"r²SCAN+rVV10": 0.01}}, {"quantity": "saddle's energy from the gas", "definition": "The energy of saddle 1 less that of the reactants apart. It's negative where the saddle lies below the gas's level.", "eV": {"r²SCAN+rVV10": 0.21, "HSE06-D3(BJ)": 0.25, "rev-vdW-DF2": 0.54, "RPBE": 1.97, "ωB97M-V": 0.23}, "agreement": "The slab's 4 methods with dispersion agree on the sign, and span 0.33 eV, or 157% of r²SCAN+rVV10's value. RPBE, without dispersion, has the same sign as r²SCAN+rVV10.", "zero_point_term_to_add_eV": {"r²SCAN+rVV10": 0.07}}, {"quantity": "reverse barrier", "definition": "The energy of saddle 1 less that of the path's end. It's the largest such rise on the way back from the path's end.", "eV": {"r²SCAN+rVV10": 2.15, "HSE06-D3(BJ)": 2.22, "rev-vdW-DF2": 2.04, "RPBE": 2.28, "ωB97M-V": 2.14}, "agreement": "The slab's 4 methods with dispersion span 0.18 eV, or 8% of r²SCAN+rVV10's value.", "zero_point_term_to_add_eV": {"r²SCAN+rVV10": -0.03}}, {"quantity": "largest rise", "definition": "Each method's own largest rise from one state to a later one, between the reactants and the products, among the path's states that it calculated. In r²SCAN+rVV10 it's from the adsorbed complex to the products apart.", "eV": {"r²SCAN+rVV10": 2.54, "HSE06-D3(BJ)": 2.44, "rev-vdW-DF2": 2.56, "RPBE": 3.27, "ωB97M-V": 2.47}, "agreement": "The slab's 4 methods with dispersion span 0.12 eV, or 5% of r²SCAN+rVV10's value.", "zero_point_term_to_add_eV": {"r²SCAN+rVV10": -0.02}}, {"quantity": "adsorption energy", "definition": "The energy of the adsorbed complex less that of the reactants apart. It's negative where the gas binds. That state is a chemically bound adduct, with Al109–F71 formed. The whole face wasn't searched.", "eV": {"r²SCAN+rVV10": -2.2, "HSE06-D3(BJ)": -2.18, "rev-vdW-DF2": -2.02, "RPBE": -1.3, "ωB97M-V": -2.17}, "agreement": "The slab's 4 methods with dispersion agree on the sign, and span 0.18 eV, or 8% of r²SCAN+rVV10's value. RPBE, without dispersion, has the same sign as r²SCAN+rVV10.", "zero_point_term_to_add_eV": {"r²SCAN+rVV10": 0.06}}, {"quantity": "reaction energy", "definition": "The energy of the products apart less that of the reactants apart. It's negative where the step releases energy. The surface after was relaxed from this path's end, and may not be in its lowest form.", "eV": {"r²SCAN+rVV10": 0.34, "HSE06-D3(BJ)": 0.26, "rev-vdW-DF2": 0.36, "RPBE": 0.62, "ωB97M-V": 0.3}, "agreement": "The slab's 4 methods with dispersion agree on the sign, and span 0.10 eV, or 29% of r²SCAN+rVV10's value. RPBE, without dispersion, has the same sign as r²SCAN+rVV10.", "zero_point_term_to_add_eV": {"r²SCAN+rVV10": 0.04}}, {"quantity": "reaction energy before anything leaves", "definition": "The energy of the path's end less that of the reactants apart.", "eV": {"r²SCAN+rVV10": -1.94, "HSE06-D3(BJ)": -1.98, "rev-vdW-DF2": -1.51, "RPBE": -0.32, "ωB97M-V": -1.91}, "agreement": "The slab's 4 methods with dispersion agree on the sign, and span 0.47 eV, or 24% of r²SCAN+rVV10's value. RPBE, without dispersion, has the same sign as r²SCAN+rVV10.", "zero_point_term_to_add_eV": {"r²SCAN+rVV10": 0.09}}, {"quantity": "desorption energy of what leaves", "definition": "The energy of the products apart less that of the path's end. It includes the surface's relaxation afterwards, and no barrier to it was searched for.", "eV": {"r²SCAN+rVV10": 2.28, "HSE06-D3(BJ)": 2.23, "rev-vdW-DF2": 1.86, "RPBE": 0.94, "ωB97M-V": 2.22}, "agreement": "The slab's 4 methods with dispersion agree on the sign, and span 0.42 eV, or 18% of r²SCAN+rVV10's value. RPBE, without dispersion, has the same sign as r²SCAN+rVV10.", "zero_point_term_to_add_eV": {"r²SCAN+rVV10": -0.05}}, {"quantity": "reaction energy once the surface has settled", "definition": "The same equation's energy, with the surface after in the lowest form that was found for the ligand on that atom. It was relaxed by DFT, at a cutoff of 570 eV throughout, and no path to it was calculated. This record's doubts don't cover that form. It counts from the lower form of the starting surface, and not from the path's own. Any moves count from a rebuilt surface, 0.21 eV below the prepared one in r²SCAN+rVV10, in which the Al atom has 4 F and 2 O as neighbours. An O and an F have also traded sites about 5 Å from that atom, which gives 0.05 eV of that gain.", "eV": {"r²SCAN+rVV10": 0.13, "rev-vdW-DF2": 0.07, "RPBE": 0.24, "HSE06-D3(BJ)": 0.08, "ωB97M-V": 0.07}, "agreement": "The slab's 4 methods with dispersion agree on the sign, and span 0.06 eV, or 46% of r²SCAN+rVV10's value. RPBE, without dispersion, has the same sign as r²SCAN+rVV10."}, {"quantity": "energy of the deepest bound state that was found", "definition": "From the reactants apart. DFT relaxed it from a given start. The way into it wasn't calculated. In it the exchange is done, and the molecule that is to leave is still adsorbed. It has the bonds Al1–C111 1.93, Al34–F71 1.81, F51–Al109 1.81, F71–Al109 1.82, Al109–Cl110 2.12 and Al109–C115 1.91 Å.", "eV": {"r²SCAN+rVV10": -2.34, "HSE06-D3(BJ)": -2.34, "rev-vdW-DF2": -2.04, "RPBE": -1.04, "ωB97M-V": -2.33}, "agreement": "The slab's 4 methods with dispersion agree on the sign, and span 0.30 eV, or 13% of r²SCAN+rVV10's value. RPBE, without dispersion, has the same sign as r²SCAN+rVV10."}, {"quantity": "rise from that state", "definition": "The energy of the leaving gas and the surface after the step, less that state's. It is the leaving molecule's desorption (with any later settling of the surface), after the exchange, from the most strongly bound state that was found. It matters only if the molecule reaches that state. The other values count from the path's own states.", "eV": {"r²SCAN+rVV10": 2.68, "HSE06-D3(BJ)": 2.6, "rev-vdW-DF2": 2.4, "RPBE": 1.65, "ωB97M-V": 2.63}, "agreement": "The slab's 4 methods with dispersion span 0.28 eV, or 10% of r²SCAN+rVV10's value."}], "rate_constants": {"about": "log₁₀ of rates in s⁻¹ over one saddle at one site, by harmonic transition-state theory. Each takes its method's energies, and r²SCAN+rVV10's quantum vibrations of the atoms that the zero-point terms cover, with those under 50 cm⁻¹ raised to that. The spread is that of the methods with dispersion. It isn't the whole error, since tunnelling, other paths, anharmonic motion and the other atoms' entropy are left out. None is given where a barrier is too low for the theory, or from a molecule that the method binds by under 3kT. They haven't been checked against measurements, and aren't rates of growth or etching.", "tables": [{"of": "From the adsorbed complex over saddle 1. The molecule can desorb instead, so this doesn't rank gases by how readily they react. The products lie above this saddle, so the whole step can be far slower.", "rates": [{"celsius": 150, "log10_per_second": {"r²SCAN+rVV10": -16.5, "HSE06-D3(BJ)": -16.7, "rev-vdW-DF2": -18.3, "RPBE": -26.7, "ωB97M-V": -16.4}, "spread_in_decades": 1.9}, {"celsius": 250, "log10_per_second": {"r²SCAN+rVV10": -11.0, "HSE06-D3(BJ)": -11.2, "rev-vdW-DF2": -12.4, "RPBE": -19.3, "ωB97M-V": -10.9}, "spread_in_decades": 1.5}, {"celsius": 350, "log10_per_second": {"r²SCAN+rVV10": -7.3, "HSE06-D3(BJ)": -7.4, "rev-vdW-DF2": -8.5, "RPBE": -14.2, "ωB97M-V": -7.2}, "spread_in_decades": 1.3}]}, {"of": "Backwards from the path's end over saddle 1. The molecule can desorb instead, so this doesn't rank gases by how readily they react.", "rates": [{"celsius": 150, "log10_per_second": {"r²SCAN+rVV10": -13.0, "HSE06-D3(BJ)": -13.8, "rev-vdW-DF2": -11.7, "RPBE": -14.6, "ωB97M-V": -12.9}, "spread_in_decades": 2.1}, {"celsius": 250, "log10_per_second": {"r²SCAN+rVV10": -8.1, "HSE06-D3(BJ)": -8.8, "rev-vdW-DF2": -7.1, "RPBE": -9.4, "ωB97M-V": -8.1}, "spread_in_decades": 1.7}, {"celsius": 350, "log10_per_second": {"r²SCAN+rVV10": -4.8, "HSE06-D3(BJ)": -5.4, "rev-vdW-DF2": -4.0, "RPBE": -5.9, "ωB97M-V": -4.8}, "spread_in_decades": 1.4}]}]}, "notes": ["The bond Al109–F51 is already made at the path's start, so the reagent is chemically bound there, and any barrier to that bond's forming is unknown."], "states": {"about": "All of these are r²SCAN+rVV10's, unless a key names another method. An atom's number is its place in the cell, and a bonded neighbour is any atom within about 1.3 times the sum of the covalent radii, which at a saddle can be a mere contact. Energies count from the surface before the step, with any arriving gas far away. An imaginary wavenumber is from DFT's curvature along a direction that the optimiser's model gave, so its size is a lower limit. Stiff vibrations are the harmonic ones above 1300 cm⁻¹, of the atoms around the reacting bonds alone. A slab's gap and edges are those of the whole thin slab at its k-points, surface states and underside included, so they aren't the material's own. Where a molecule has no bound empty level, its LUMO is a state of its box. The dipole is the whole cell's, and is positive where its positive end is on top.", "in_order": [{"state": "the surface before the step", "is": "a minimum", "lengths_Å": {"F51–Al1": 1.69}, "bonded_neighbours_Å": {"Al1": "F51 1.69, F59 1.93, F38 1.98, F57 2.08, O92 1.82, O83 1.91", "F51": "Al1 1.69"}, "bader_charges_e": {"Al1": 2.63, "F51": -0.89}, "gap_eV": {"r²SCAN+rVV10": 4.65, "HSE06-D3(BJ)": 5.74}, "band_edges_from_the_vacuum_eV": {"r²SCAN+rVV10": {"highest_filled": -7.95, "lowest_empty": -3.31}, "HSE06-D3(BJ)": {"highest_filled": -8.81, "lowest_empty": -3.07}}, "dipole_e_Å": -0.02}, {"state": "the arriving gas", "is": "a molecule of AlC₂H₆Cl", "lengths_Å": {"Al109–C111": 1.94}, "bonded_neighbours_Å": {"Al109": "C115 1.94, C111 1.94, Cl110 2.11", "C111": "H112 1.09, H114 1.09, H113 1.09, Al109 1.94"}, "bader_charges_e": {"Al109": 2.36, "C111": -0.77}, "homo_lumo_gap_eV": {"r²SCAN+rVV10": 5.82, "HSE06-D3(BJ)": 6.49}}, {"state": "the adsorbed complex", "is": "a minimum off the path, the lowest that was found with the gas whole, which may lie at another site", "energy_eV": -2.2, "lengths_Å": {"Al109–C111": 1.94, "Al109–F71": 1.83, "Cl110–Al35": 2.23}, "bonded_neighbours_Å": {"Al35": "O104 1.80, O102 1.84, F41 1.81, F37 1.81, Cl110 2.23", "F71": "Al34 1.78, Al109 1.83", "Al109": "F71 1.83, C115 1.93, C111 1.94, Cl110 2.37", "Cl110": "Al35 2.23, Al109 2.37", "C111": "H113 1.09, H114 1.09, H112 1.09, Al109 1.94"}, "bader_charges_e": {"Al35": 2.6, "F71": -0.92, "Al109": 2.42, "Cl110": -0.84, "C111": -0.74, "sum over the atoms from the gas": 0.08}, "gap_eV": {"r²SCAN+rVV10": 4.44, "HSE06-D3(BJ)": 5.33}, "dipole_e_Å": 0.35, "other_bonds_since_the_reactants": "Al17–F54, Al35–Cl110 and F71–Al109 formed, and Al35–F54 parted"}, {"state": "the path's start", "is": "a minimum", "energy_eV": -1.12, "lengths_Å": {"C111–Al1": 4.21, "Al109–F51": 1.85, "Al109–C111": 1.93, "F51–Al1": 1.75}, "other_bonds_since_the_reactants": "Al31–Cl110 formed"}, {"state": "saddle 1", "is": "a saddle", "energy_eV": 0.21, "lengths_Å": {"C111–Al1": 2.14, "Al109–F51": 1.78, "Al109–C111": 2.12, "F51–Al1": 2.22}, "angles_deg": {"Al109–C111–Al1": 88, "F51–Al1–C111": 77, "C111–Al109–F51": 88, "Al1–F51–Al109": 95}, "imaginary_wavenumber_per_cm": 130, "bonded_neighbours_Å": {"Al1": "O92 1.85, O83 1.88, F38 1.87, F59 2.05, F51 2.22, C111 2.14", "F51": "Al109 1.78, Al1 2.22", "Al109": "F51 1.78, C115 1.94, C111 2.12, H114 1.94, Cl110 2.15", "C111": "H113 1.09, H112 1.09, H114 1.11, Al109 2.12, Al1 2.14"}, "bader_charges_e": {"Al1": 2.58, "F51": -0.94, "Al109": 2.46, "C111": -0.88}, "gap_eV": {"r²SCAN+rVV10": 4.49, "HSE06-D3(BJ)": 5.37}, "dipole_e_Å": 0.19, "other_bonds_since_the_reactants": "Al109–H114 formed, and Al1–F57 parted"}, {"state": "intermediate 1", "is": "a minimum", "energy_eV": -1.1, "lengths_Å": {"C111–Al1": 1.98, "Al109–F51": 1.78, "Al109–C111": 2.2, "F51–Al1": 4.48}, "other_bonds_since_the_reactants": "Al29–F51 formed"}, {"state": "saddle 2", "is": "a saddle", "energy_eV": -0.79, "lengths_Å": {"C111–Al1": 1.93, "Al109–F51": 1.71, "Al109–C111": 3.13, "F51–Al1": 4.71}, "angles_deg": {"Al109–C111–Al1": 161, "F51–Al1–C111": 24, "C111–Al109–F51": 72, "Al1–F51–Al109": 89}, "imaginary_wavenumber_per_cm": 76, "bonded_neighbours_Å": {"Al1": "O92 1.81, O83 1.94, F59 1.93, F38 2.11, F57 2.12, C111 1.93", "F51": "Al109 1.71, Al29 1.88", "Al109": "F51 1.71, C115 1.91, Cl110 2.08", "C111": "H112 1.09, H113 1.09, H114 1.09, Al1 1.93"}, "bader_charges_e": {"Al1": 2.55, "F51": -0.93, "Al109": 2.44, "C111": -0.71}, "gap_eV": {"r²SCAN+rVV10": 4.71, "HSE06-D3(BJ)": 5.8}, "dipole_e_Å": 0.56, "other_bonds_since_the_reactants": "Al29–F51 formed"}, {"state": "the path's end", "is": "a minimum", "energy_eV": -1.94, "lengths_Å": {"C111–Al1": 1.92, "Al109–F51": 1.76, "Al109–C111": 4.32, "F51–Al1": 4.99}, "bonded_neighbours_Å": {"Al1": "O92 1.81, O83 1.91, F59 1.85, F57 2.05, C111 1.92", "F51": "Al109 1.76, Al29 1.88", "Al109": "F51 1.76, F63 1.82, C115 1.92, Cl110 2.10", "C111": "H112 1.09, H114 1.09, H113 1.09, Al1 1.92"}, "bader_charges_e": {"Al1": 2.53, "F51": -0.92, "Al109": 2.5, "C111": -0.73}, "gap_eV": {"r²SCAN+rVV10": 4.77, "HSE06-D3(BJ)": 5.81}, "dipole_e_Å": 0.19, "other_bonds_since_the_reactants": "Al29–F51 and F63–Al109 formed, and Al1–F38 parted"}, {"state": "the surface after the step", "is": "a minimum", "lengths_Å": {"C111–Al1": 1.93}, "stiff_vibrations_per_cm": [1434, 1465, 3035, 3127, 3153], "bonded_neighbours_Å": {"Al1": "O92 1.81, O83 1.91, F59 1.85, F57 2.07, C111 1.93", "C111": "H112 1.09, H114 1.09, H113 1.09, Al1 1.93"}, "bader_charges_e": {"Al1": 2.53, "C111": -0.74}, "gap_eV": {"r²SCAN+rVV10": 4.74, "HSE06-D3(BJ)": 5.84}, "band_edges_from_the_vacuum_eV": {"r²SCAN+rVV10": {"highest_filled": -7.94, "lowest_empty": -3.21}, "HSE06-D3(BJ)": {"highest_filled": -8.8, "lowest_empty": -2.96}}, "dipole_e_Å": 0.01, "other_bonds_since_the_reactants": "Al1–F38 parted"}, {"state": "the leaving gas", "is": "a molecule of AlCH₃ClF", "lengths_Å": {"Al109–F51": 1.64}, "stiff_vibrations_per_cm": [1443, 1446, 3033, 3099, 3123], "bonded_neighbours_Å": {"F51": "Al109 1.64", "Al109": "F51 1.64, C115 1.92, Cl110 2.09"}, "bader_charges_e": {"F51": -0.89, "Al109": 2.44}, "homo_lumo_gap_eV": {"r²SCAN+rVV10": 6.88, "HSE06-D3(BJ)": 7.4}}]}, "structures": {"about": "Positions in Å of the reacting groups and the atoms that hold them, with the vacuum along +z. The minima and saddles are r²SCAN+rVV10's. The slab is periodic in its plane, so two bonded atoms may be printed a cell apart.", "the path's start": "Al1 8.26 4.53 13.22; Al29 10.62 0.25 12.90; Al31 11.60 5.16 12.40; F38 9.93 4.45 12.59; F51 8.73 3.37 14.44; F57 8.69 5.99 14.61; F59 6.54 4.78 13.98; F63 13.25 -0.52 15.36; O83 7.42 3.71 11.79; O92 8.11 6.05 12.29; Al109 9.95 3.47 15.83; Cl110 11.42 5.01 14.86; C111 9.10 4.32 17.34; H112 8.71 5.32 17.12; H113 8.26 3.71 17.70; H114 9.80 4.42 18.18; C115 10.87 1.76 15.90; H116 10.77 1.37 16.92; H117 10.41 0.98 15.28; H118 11.93 1.79 15.68", "saddle 1": "Al1 8.36 4.36 13.33; Al29 10.59 0.32 12.90; Al31 11.64 5.21 12.27; F38 10.18 4.72 13.09; F51 9.45 2.48 13.74; F57 9.30 6.69 14.74; F59 6.40 4.72 13.85; F63 13.18 -0.51 15.39; O83 7.53 3.67 11.79; O92 8.20 5.97 12.43; Al109 9.95 2.94 15.38; Cl110 11.58 4.33 15.60; C111 8.25 4.20 15.46; H112 7.99 5.25 15.56; H113 7.38 3.60 15.70; H114 8.87 4.19 16.39; C115 10.33 1.37 16.44; H116 9.68 1.32 17.32; H117 10.18 0.42 15.92; H118 11.36 1.39 16.79", "saddle 2": "Al1 8.30 4.48 13.36; Al29 10.56 0.27 12.99; Al31 11.67 5.20 12.22; F38 10.36 4.90 13.26; F51 10.56 0.62 14.84; F57 8.63 6.05 14.74; F59 6.49 4.76 13.98; F63 13.10 -0.38 15.40; O83 7.47 3.69 11.79; O92 8.23 5.95 12.31; Al109 10.67 1.31 16.40; Cl110 12.03 2.88 16.53; C111 8.84 3.14 14.64; H112 8.08 2.94 15.39; H113 9.12 2.22 14.13; H114 9.74 3.54 15.13; C115 9.89 0.37 17.86; H116 9.08 0.96 18.30; H117 9.46 -0.58 17.54; H118 10.63 0.18 18.64", "the path's end": "Al1 8.15 4.41 13.36; Al29 10.53 0.27 13.07; Al31 11.70 5.40 12.37; F38 10.73 5.62 13.70; F51 10.64 0.38 14.94; F57 8.45 5.89 14.75; F59 6.42 4.66 13.98; F63 13.18 -0.35 15.24; O83 7.37 3.68 11.78; O92 8.30 5.87 12.31; Al109 11.80 0.26 16.25; Cl110 12.39 2.21 16.78; C111 9.22 3.06 14.19; H112 8.92 2.84 15.22; H113 9.14 2.15 13.59; H114 10.28 3.33 14.22; C115 11.29 -1.12 17.49; H116 10.37 -0.86 18.01; H117 11.12 -2.07 16.98; H118 12.05 -1.29 18.25", "the deeper bound state": "Al1 8.13 4.43 13.38; Al34 2.43 6.91 13.37; Al35 6.23 9.05 14.55; F51 5.33 8.74 16.06; F57 8.40 5.97 14.74; F59 6.40 4.62 13.99; F71 2.84 7.67 14.96; O83 7.38 3.67 11.78; O92 8.26 5.88 12.32; Al109 3.81 7.85 16.49; Cl110 4.59 5.90 16.75; C111 9.22 3.11 14.26; H112 8.82 2.85 15.24; H113 9.26 2.21 13.64; H114 10.24 3.46 14.41; C115 2.78 8.88 17.72; H116 1.88 8.35 18.04; H117 3.35 9.12 18.63; H118 2.47 9.82 17.27"}, "notes_on_the_results": {"doubts": ["The path's start lies 1.07 eV above the adsorbed complex. No path up to it was converged, so a higher saddle may lie there.", "By the adsorbed complex, Al17–F54 formed too. The equation doesn't show that, and the energies include it.", "DFT also converged a saddle 0.79 eV lower, on a proposed path that it didn't follow. That may belong to only a part of the step or lead to a poorer product, or the barrier may be that much lower.", "In the adsorbed complex, from which the barrier counts, the gas is bonded to Al35 and F71 and not to the reacting site. In r²SCAN+rVV10 1.07 eV of that value is its move from there to the path's start."]}, "run_times": ["search for a molecule's low forms with the learned potential OrbMol-v2, 2 runs (7 to 10 atoms): 16 to 21 s each on 8 vCPUs (AMD EPYC).", "search for the step's paths with the learned potential PET-MAD and D3(BJ) (118 atoms): 9,159 s on 16 vCPUs (AMD EPYC).", "r²SCAN+rVV10 relaxation, with the learned potential PET-MAD choosing the steps, 24 runs (108 to 118 atoms): 36 to 456 s each on 16 vCPUs (AMD EPYC, AMD EPYC 9755, Intel Xeon, Intel Xeon 6975P-C).", "r²SCAN+rVV10 single point, with a search for lower electronic states, 29 runs (108 to 118 atoms): 43 to 314 s each on 16 vCPUs (AMD EPYC, AMD EPYC 9755, Intel Xeon).", "r²SCAN+rVV10 relaxation of a molecule in the DFT code, with the learned potential PET-MAD choosing the steps, 3 runs (7 to 10 atoms): 19 to 61 s each on 8 vCPUs (AMD EPYC, Intel Xeon).", "r²SCAN+rVV10 single point of a molecule in the DFT code, with a search for lower electronic states, 5 runs (7 to 10 atoms): 25 to 85 s each on 8 vCPUs (AMD EPYC, Intel Xeon).", "r²SCAN+rVV10 search for saddles and their ends in the DFT code, with the learned potential PET-MAD choosing the steps (118 atoms): 5,360 s on 16 vCPUs (Intel Xeon).", "rev-vdW-DF2 single point of a molecule in the DFT code, with a search for lower electronic states, 4 runs (7 to 10 atoms): 18 to 60 s each on 8 vCPUs (AMD EPYC, Intel Xeon).", "RPBE single point of a molecule in the DFT code, with a search for lower electronic states, 4 runs (7 to 10 atoms): 11 to 30 s each on 8 vCPUs (AMD EPYC, Intel Xeon).", "HSE06-D3(BJ) single point of a molecule in the DFT code, with a search for lower electronic states, 4 runs (7 to 10 atoms): 32 to 73 s each on 8 vCPUs (AMD EPYC, Intel Xeon).", "ωB97M-V single point of a molecule in the DFT code, with a search for lower electronic states, 2 runs (7 to 10 atoms): 50 to 185 s each on 8 vCPUs (AMD EPYC, Intel Xeon).", "rev-vdW-DF2 single point, with a search for lower electronic states, 5 runs (108 to 118 atoms): 51 to 91 s each on 16 vCPUs (AMD EPYC, AMD EPYC 9755).", "RPBE single point, with a search for lower electronic states, 5 runs (108 to 118 atoms): 22 to 96 s each on 16 vCPUs (AMD EPYC, AMD EPYC 9755).", "HSE06-D3(BJ) single point, with a search for lower electronic states (108 atoms): 13 s on one H200.", "ωB97M-V single point, with a search for lower electronic states (108 atoms): 27 s on one H200.", "rev-vdW-DF2 single points on 5 structures in the DFT code, with a search for lower electronic states (118 atoms): 932 s on 16 vCPUs (Intel Xeon).", "RPBE single points on 5 structures in the DFT code, with a search for lower electronic states (118 atoms): 345 s on 16 vCPUs (Intel Xeon).", "HSE06-D3(BJ) single points on 5 structures in the DFT code, with a search for lower electronic states (118 atoms): 72 s on one H100.", "ωB97M-V single points on 5 structures in the DFT code, with a search for lower electronic states (118 atoms): 152 s on one H100.", "r²SCAN+rVV10 force constants by finite differences in the DFT code, 7 runs (108 to 118 atoms): 902 to 2,323 s each on 16 vCPUs (AMD EPYC, AMD EPYC 9755, Intel Xeon).", "r²SCAN+rVV10 force constants by finite differences in the DFT code, 2 runs (7 to 10 atoms): 241 to 443 s each on 8 vCPUs (AMD EPYC, Intel Xeon).", "search for bound states with the learned potential PET-MAD and D3(BJ), 2 runs (118 atoms): 419 to 482 s each on 16 vCPUs (AMD EPYC, AMD EPYC 9755).", "HSE06-D3(BJ) single point, with a search for lower electronic states, 4 runs (108 to 118 atoms): 13 to 15 s each on one H100.", "ωB97M-V single point, with a search for lower electronic states, 4 runs (108 to 118 atoms): 27 to 32 s each on one H100.", "search for low forms with the learned potential PET-MAD and D3(BJ), 5 runs (104 to 111 atoms): 877 to 4,035 s each on 16 vCPUs (AMD EPYC, Intel Xeon).", "search for low forms with the learned potential PET-MAD and D3(BJ) (108 atoms): 3,454 s on 32 vCPUs (AMD EPYC).", "r²SCAN+rVV10 relaxation of a molecule in the DFT code, with the learned potential OrbMol-v2 choosing the steps, 2 runs (7 to 10 atoms): 19 to 20 s each on 16 vCPUs (AMD EPYC).", "a run of the DFT code that needed more memory, 2 runs (7 to 10 atoms): 33 to 47 s each on 8 vCPUs (AMD EPYC).", "ωB97M-V single point of a molecule in the DFT code, with a search for lower electronic states, 2 runs (7 to 10 atoms): 16 to 17 s each on one H200."]}